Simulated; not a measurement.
{"formula": "Ru2Rh4Pt3", "space_group": "C2/m", "property": "Mössbauer parameters", "of": {"nucleus": "99Ru"}, "method": {"name": "r²SCAN", "program": "dft", "known_error": "In our tests its isomer shifts missed 11 measured ones by 0.06 mm/s on average, of a range of 1.9."}, "notes": ["The parameters are for atoms at rest. Velocities are for the γ ray of 89.4 keV. The coupling is eQVzz, for the excited level's tabulated quadrupole moment Q of +231 mb (Stone, IAEA, INDC(NDS)-0833, 2021).", "The isomer shift is against Ru metal, from the density at the nucleus by a straight line that is fitted to the measured shifts of 11 sites. Four of those are complex ions, which we calculated in salts of our own choice. We haven't compared this nucleus's calculated couplings with measured ones.", "Spin–orbit coupling is left out, which can move the gradients at and beside Pt. In our tests it moved some heavy elements' by next to nothing, and Bi's in Bi₂Se₃ by over half."], "structure": {"cell": {"a": 11.558, "b": 3.823, "c": 6.096, "beta": 108.51}, "sites": [["Ru", "4i", 0.3264, 0, 0.0005], ["Rh", "4i", 0.2199, 0, 0.3252], ["Rh", "4i", 0.4434, 0, 0.6747], ["Pt", "2a", 0, 0, 0], ["Pt", "4i", 0.1133, 0, 0.6675]], "relaxed_in": "r²SCAN", "starting_structure": "a calculated one from the Alexandria database"}, "values": {"sites": {"Ru": {"isomer_shift_mm_per_s": -0.14, "quadrupole_coupling_mm_per_s": 0.09, "Vzz_1e21_V_per_m2": 1.21, "asymmetry": 0.51, "Vzz_axis": "along b"}}}, "ground_state": {"method": "r²SCAN", "program": "dft", "energy_above_hull_meV_per_atom": 14, "magnetic_order": "none"}, "notes_on_the_results": {"notes": ["By Löwdin's projections, Ru's d orbitals hold 7.16 electrons, and dxy + dx²−y² − (dxz + dyz)/2 − dz² is +0.02, with z along the axis of Vzz. These counts move charge from anions to cations, so they compare only between sites with like neighbours, and to about 0.03 electron. A positive imbalance makes Vzz more positive, but uneven p orbitals, which aren't counted, often outweigh it."]}, "run_times": {"this_property": ["r²SCAN single point with electric field gradients, 2 runs (9 atoms): 27 s (1,617 k-points) and 49 s (3,402 k-points) on 16 vCPUs (AMD EPYC).", "r²SCAN single point (9 atoms, 784 k-points): 12 s on 16 vCPUs (AMD EPYC).", "Together these used 23 vCPU-minutes."]}}